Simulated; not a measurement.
{"formula": "Al2SbAs", "space_group": "P-4m2", "property": "refractive index and optical absorption", "method": {"name": "r²SCAN+rVV10 by independent particles, moved to HSE06's gap, without excitons, local fields, phonons or spin–orbit coupling", "program": "dft", "known_error": "In our tests on 54 crystals with direct gaps over 1.2 eV, it missed the refractive index measured below the gap by 3% on average, while Abbe numbers were about a quarter too high, and absorption near the edge was often only half the measured."}, "notes": ["If p, d or f levels of Sb form a band edge, spin–orbit coupling mixes them, which can shrink the spread between polarisations.", "The onsets share the error of HSE06's gap. In our tests on 150 semiconductors to which it gave 1 to 4 eV, HSE06 missed the measured gap by 0.3 eV on average, and was up to about 1 eV too narrow in ionic ones.", "The remaining notes are on the crystal's structure and ground state.", "Without spin–orbit coupling, a narrow gap in r²SCAN+rVV10 of a compound of Sb, Te, Hg or Tl can be too wide as well as too narrow.", "With spin–orbit coupling a gap in r²SCAN+rVV10 is usually too narrow, so it needn't be nearer the real one than the gap without."], "caution": "Some of these results are doubtful; see the notes after them.", "values": {"refractive_index_at_long_wavelengths": 3.02, "electronic_permittivity": 9.14, "refractive_index_at_589_nm": 3.37, "refractive_index_at_589_nm_by_polarisation": {"across c": 3.36, "along c": 3.39}, "birefringence_at_long_wavelengths": 0.037, "birefringence_at_589_nm": 0.025, "abbe_number": null, "onset_of_direct_absorption_at_1_per_μm_eV": 1.72, "onset_above_band_gap_eV": 0.38, "onset_of_direct_absorption_at_10_per_μm_eV": 3.02, "direct_absorption_at_589_nm_per_μm": 1.2, "efficiency_of_an_ideal_solar_cell_0.5_μm_thick_by_direct_absorption_percent": 21.2}, "structure": {"cell": {"a": 4.178, "c": 5.918}, "sites": [["Al", "2g", 0, 0.5, 0.2691], ["Sb", "1a", 0, 0, 0], ["As", "1c", 0.5, 0.5, 0.5]], "relaxed_in": "r²SCAN+rVV10", "starting_structure": "a calculated one from the Open Quantum Materials Database"}, "ground_state": {"method": "r²SCAN+rVV10", "program": "dft", "energy_above_hull_meV_per_atom": 37, "magnetic_order": "none"}, "notes_on_the_results": {"notes": ["Every transition is moved up by 0.30 eV, which makes the least direct gap 1.33 eV, as in HSE06. That is also its band gap.", "The transition across r²SCAN+rVV10's least direct gap, at Γ, is allowed: its Kane energy 2|p|²/m is 1.0 eV, as a mean over polarisations (1.5 across c and 0.00 along c). That is summed over the 2 transitions within about 0.03 eV of the lowest.", "Direct absorption that is under 1 per μm, but can still matter in a thick piece, begins at the least direct gap of 1.33 eV.", "Some polarisation reaches 1 per μm at 1.53 eV, and at 2.39 eV all of them do, a spread of 0.86 eV. By axis, it is first reached at 2.39 eV across c and 1.53 eV along c.", "Up to 8 eV, the mean ε₂, smoothed, has a peak of 32 at 4.4 eV.", "Light of 589 nm lies above the direct gap, so the index there is the real part of a complex one, which we haven't tested and which can change fast with the wavelength. The mean index rises by 0.3370 from 656 to 486 nm, for an Abbe number of 7.0, which doesn't count, since the crystal absorbs at or near those wavelengths.", "Sunlight (AM1.5G) offers 35.1 mA/cm² above the band gap of 1.33 eV, of which a film 500 nm thick on a mirror, with no reflection at its front, absorbs 22.4. With only the radiative loss of a perfect absorber with that gap, a film's efficiency would be 21.2%.", "Spin–orbit coupling, which is left out, narrows the least direct gap by 0.19 eV, and may move the onsets by as much. The absorption at 589 nm could then be much stronger."]}, "run_times": {"this_property": ["HSE06 single point with band energies (4 atoms, 245 k-points, bands at 4 k-points): 50 s on 16 vCPUs (Intel Xeon).", "r²SCAN+rVV10 single point with independent-particle optics, 2 runs (4 atoms, 150 k-points): 7 s (1 k-point for the optics, 7 empty bands) and 19 s (20 empty bands) on 4 vCPUs (Intel Xeon).", "Together these used 15 vCPU-minutes."]}}